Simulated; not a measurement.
{"material": "monolayer α-In₂Se₃ (octahedral In down) on TiS₂", "family": "contacts to monolayer semiconductors", "design": {"channel": "octa-down-In2Se3", "contact": "TiS2", "face": null}, "system": "monolayer α-In₂Se₃ (octahedral In down) on TiS₂", "channel": "α-In₂Se₃ (octahedral In down)", "contact": "TiS₂", "contact_structure": "1T", "contact_face": "(0001)", "method": "One unstrained sheet on a slab of the contact, relaxed in r²SCAN+rVV10 by our DFT code, with 0.1 eV of Gaussian smearing, from a structure that the learned potential PET-MAD had chosen and relaxed. The free sheet's HSE06 band edges, with spin–orbit shifts from r²SCAN in VASP, are placed by the electrostatic potential at the sheet's innermost atoms. The values are the cells' weighted mean.", "check_against_measurements": {"summary": "Against published spectra of 18 monolayers on clean conductors (such as those of Bruix et al.), hole barriers were 0.20 eV off (root mean square, and 0.64 at worst), and the change from one channel to another 0.13 eV off, while three monolayer transistors' electron barriers (Xing et al. and Liu et al.) were 0.16 to 0.63 eV under the calculated ones. The change from one contact to another is much less sure: in those spectra it was 0.23 eV off, no better than predicting no change (0.20), and in devices, mostly of thicker flakes that were calculated as one sheet, it was 0.34 eV off against 0.42, a gain that rests on one laboratory's series, with only 5 of 14 large calculated changes measured at half their size or more. One more measured contact gave no result, as its relaxation didn't settle. A later comparison, with one spectrum each of MoSSe, WSSe, PtTe₂, phosphorene, arsenene and PbI₂ (such as that of Sakano et al.), was worse: their hole barriers were 0.38 eV off (0.73 for phosphorene), and a change of channel 0.41 eV, against 0.73 for predicting none. Beyond those, only the dichalcogenides of Mo and W, PtSe₂, InSe and GaSe were compared. The other properties, the metallic compounds and most of the other contacts weren't.", "properties": {"electron barrier": {"bar": "missed, with an error of 0.23 eV in a change of contact in spectra, against 0.20 for predicting no change, though it met the bar in devices and, over all the spectra, for a change of channel", "least_change_taken_as_resolved": "0.45 eV"}, "hole barrier": {"bar": "missed, with an error of 0.23 eV in a change of contact in spectra, against 0.20 for predicting no change, though it met the bar in devices and, over all the spectra, for a change of channel", "least_change_taken_as_resolved": "0.45 eV"}}, "failed": {"a barrier's change between two contacts, against spectra": "an error in a change of 0.23 eV, against a bar of 0.40 and 0.20 for predicting no change, though it beat that against devices"}}, "limits": "This is an ideal, clean and static contact to an undoped sheet, unlike a metal that is evaporated straight onto one. The free sheet's edges are moved rigidly, which leaves out the contact's screening of the gap and the mixing of their states. Barriers read from transistors can be far lower. Only pure Fe, Co and Ni have spin, and no charge density wave is looked for, though a contact's free top layer can relax into one. The sheet can shift one thin slab's work function by up to about 0.3 eV.", "notes": ["its edges are moved with the potential at its middle, so once carriers enter a band that lies on one side, the barriers can be off by about 0.3 eV"], "definitions": "The electron barrier is the sheet's conduction edge less the Fermi level, and the hole barrier the Fermi level less its valence edge. The spacing is between the two facing planes of atoms. The work of separation parts the two without letting either relax.", "free_sheet": {"structure": "α", "lattice_A": [4.028, 4.028], "ionisation_energy_eV": 6.893, "electron_affinity_eV": 5.355}, "values": {"electron_barrier_eV": 0.475, "hole_barrier_eV": 1.063, "work_function_of_slab_underside_eV": 5.998, "vacuum_level_change_on_adding_sheet_eV": -1.507, "rigid_work_of_separation_J_per_m2": 0.248, "spacing_between_outer_planes_A": 3.28}, "cells": [{"contact_thickness": "2 layers", "contact_strains": [0.0228, 0.0228], "area_A2": 42.15, "weight": 0.431, "values": {"electron_barrier_eV": 0.561, "hole_barrier_eV": 0.977, "work_function_of_slab_underside_eV": 6.087, "vacuum_level_change_on_adding_sheet_eV": -1.51, "rigid_work_of_separation_J_per_m2": 0.241, "spacing_between_outer_planes_A": 3.279}, "largest_force_eV_per_A": 0.014, "structure_from_learned_potential": {"cell_A": [[0.0, 6.976, 0.0], [-6.042, -3.488, 0.0], [0.0, 0.0, 32.492]], "symbols": ["Se", "In", "Se", "In", "Se", "Se", "In", "Se", "In", "Se", "Se", "In", "Se", "In", "Se", "S", "S", "S", "S", "Ti", "Ti", "Ti", "Ti", "S", "S", "S", "S", "S", "S", "S", "S", "Ti", "Ti", "Ti", "Ti", "S", "S", "S", "S"], "positions_A": [[-7.94, 2.414, 25.492], [-7.945, 4.738, 24.25], [-7.954, 4.75, 21.742], [-5.933, 3.573, 20.109], [-7.925, 2.425, 18.754], [-3.916, 2.414, 25.489], [-3.913, 4.74, 24.25], [-3.9, 4.75, 21.742], [-1.902, 3.578, 20.026], [-3.938, 2.424, 18.761], [-5.928, 5.9, 25.489], [-5.93, 8.226, 24.249], [-5.927, 8.216, 21.741], [-3.915, 7.062, 20.027], [-5.929, 5.875, 18.762], [0.002, 3.5, 15.506], [-3.01, 1.741, 15.508], [0.003, 0.003, 15.529], [-3.026, -1.746, 15.514], [-0.984, 1.739, 14.138], [-4.012, -0.009, 14.138], [-1.002, 5.234, 14.136], [-4.019, 3.471, 14.135], [-5.035, -1.744, 12.759], [-2.01, 0.001, 12.758], [-5.034, 1.749, 12.76], [-2.013, 3.491, 12.765], [0.0, 3.488, 9.754], [-3.021, 1.744, 9.754], [0.0, 0.0, 9.754], [-3.021, -1.744, 9.754], [-1.007, 1.744, 8.377], [-4.028, 0.0, 8.377], [-1.007, 5.232, 8.377], [-4.028, 3.488, 8.377], [-5.035, -1.744, 7.0], [-2.014, 0.0, 7.0], [-5.035, 1.744, 7.0], [-2.014, 3.488, 7.0]]}, "structure_after_dft": {"cell_A": [[0.0, 6.976, 0.0], [-6.042, -3.488, 0.0], [0.0, 0.0, 32.492]], "symbols": ["Se", "In", "Se", "In", "Se", "Se", "In", "Se", "In", "Se", "Se", "In", "Se", "In", "Se", "S", "S", "S", "S", "Ti", "Ti", "Ti", "Ti", "S", "S", "S", "S", "S", "S", "S", "S", "Ti", "Ti", "Ti", "Ti", "S", "S", "S", "S"], "positions_A": [[-7.942, 2.414, 25.501], [-7.944, 4.739, 24.26], [-7.951, 4.746, 21.75], [-5.93, 3.578, 20.107], [-7.926, 2.428, 18.752], [-3.917, 2.413, 25.5], [-3.913, 4.739, 24.26], [-3.906, 4.745, 21.751], [-1.9, 3.581, 20.047], [-3.932, 2.426, 18.757], [-5.929, 5.9, 25.5], [-5.93, 8.226, 24.26], [-5.93, 8.218, 21.75], [-3.912, 7.067, 20.051], [-5.925, 5.884, 18.758], [0.003, 3.495, 15.47], [-3.012, 1.739, 15.471], [0.005, 0.0, 15.489], [-3.023, -1.748, 15.477], [-0.99, 1.742, 14.103], [-4.018, -0.006, 14.112], [-1.006, 5.237, 14.1], [-4.024, 3.475, 14.098], [-5.032, -1.746, 12.728], [-2.009, -0.002, 12.728], [-5.032, 1.746, 12.729], [-2.01, 3.488, 12.732], [0.0, 3.488, 9.776], [-3.021, 1.744, 9.776], [0.0, 0.0, 9.776], [-3.021, -1.744, 9.776], [-1.007, 1.744, 8.403], [-4.028, 0.0, 8.403], [-1.007, 5.232, 8.403], [-4.028, 3.488, 8.403], [-5.035, -1.744, 7.028], [-2.014, 0.0, 7.028], [-5.035, 1.744, 7.028], [-2.014, 3.488, 7.028]]}}, {"contact_thickness": "2 layers", "contact_strains": [-0.0173, -0.0173], "area_A2": 126.45, "weight": 0.569, "values": {"electron_barrier_eV": 0.409, "hole_barrier_eV": 1.129, "work_function_of_slab_underside_eV": 5.931, "vacuum_level_change_on_adding_sheet_eV": -1.504, "rigid_work_of_separation_J_per_m2": 0.253, "spacing_between_outer_planes_A": 3.281}, "largest_force_eV_per_A": 0.004, "structure_from_learned_potential": {"cell_A": [[12.083, 0.0, 0.0], [-6.042, 10.465, 0.0], [0.0, 0.0, 33.009]], "symbols": ["Se", "In", "Se", "In", "Se", "Se", "In", "Se", "In", "Se", "Se", "In", "Se", "In", "Se", "Se", "In", "Se", "In", "Se", "Se", "In", "Se", "In", "Se", "Se", "In", "Se", "In", "Se", "Se", "In", "Se", "In", "Se", "Se", "In", "Se", "In", "Se", "Se", "In", "Se", "In", "Se", "S", "S", "S", "S", "S", "S", "S", "S", "S", "S", "S", "S", "S", "Ti", "Ti", "Ti", "Ti", "Ti", "Ti", "Ti", "Ti", "Ti", "Ti", "Ti", "Ti", "Ti", "S", "S", "S", "S", "S", "S", "S", "S", "S", "S", "S", "S", "S", "S", "S", "S", "S", "S", "S", "S", "S", "S", "S", "S", "S", "S", "Ti", "Ti", "Ti", "Ti", "Ti", "Ti", "Ti", "Ti", "Ti", "Ti", "Ti", "Ti", "Ti", "S", "S", "S", "S", "S", "S", "S", "S", "S", "S", "S", "S", "S"], "positions_A": [[5.094, 4.031, 26.005], [5.085, 6.353, 24.76], [5.094, 6.377, 22.252], [7.108, 5.207, 20.575], [5.111, 4.028, 19.274], [3.078, 7.526, 26.001], [3.08, 9.851, 24.757], [3.072, 9.853, 22.248], [5.087, 8.711, 20.55], [3.085, 7.53, 19.253], [1.065, 11.006, 26.005], [1.07, 13.332, 24.77], [1.056, 13.344, 22.261], [3.057, 12.188, 20.583], [1.06, 11.004, 19.266], [9.123, 4.038, 26.009], [9.112, 6.365, 24.772], [9.117, 6.365, 22.262], [11.127, 5.204, 20.568], [9.114, 4.042, 19.266], [7.096, 7.525, 26.005], [7.098, 9.85, 24.762], [7.096, 9.863, 22.253], [9.104, 8.681, 20.581], [7.093, 7.526, 19.265], [5.089, 11.019, 26.005], [5.098, 13.346, 24.768], [5.087, 13.35, 22.258], [7.092, 12.197, 20.56], [5.069, 11.045, 19.268], [13.154, 4.047, 26.003], [13.144, 6.372, 24.757], [13.15, 6.369, 22.248], [15.181, 5.209, 20.564], [13.155, 4.065, 19.273], [11.131, 7.529, 26.004], [11.128, 9.855, 24.761], [11.134, 9.848, 22.252], [13.141, 8.676, 20.546], [11.112, 7.521, 19.263], [9.114, 11.014, 26.004], [9.119, 13.338, 24.759], [9.12, 13.346, 22.251], [11.127, 12.164, 20.562], [9.099, 11.006, 19.285], [0.025, 0.01, 15.958], [3.265, 0.821, 15.915], [0.945, 3.213, 15.937], [-1.382, 5.638, 15.987], [-3.698, 8.069, 15.97], [6.5, 1.625, 15.959], [4.179, 4.025, 15.941], [1.865, 6.436, 15.976], [-0.458, 8.872, 15.968], [9.772, 2.42, 15.984], [7.439, 4.84, 15.989], [5.122, 7.252, 15.986], [2.795, 9.669, 15.99], [1.407, 1.342, 14.49], [4.66, 2.154, 14.493], [2.329, 4.568, 14.513], [0.01, 6.985, 14.549], [-2.308, 9.398, 14.512], [7.915, 2.957, 14.551], [5.585, 5.369, 14.543], [3.262, 7.785, 14.552], [0.947, 10.205, 14.541], [-0.918, 3.758, 14.537], [-3.241, 6.176, 14.555], [6.519, 8.584, 14.542], [10.24, 0.535, 14.549], [-0.473, 1.884, 13.088], [2.794, 2.698, 13.06], [0.462, 5.111, 13.095], [-1.848, 7.509, 13.1], [-4.177, 9.92, 13.077], [6.063, 3.508, 13.091], [3.729, 5.922, 13.098], [1.406, 8.324, 13.109], [5.134, 0.27, 13.077], [9.299, 4.303, 13.11], [6.984, 6.713, 13.108], [4.652, 9.128, 13.109], [8.377, 1.083, 13.108], [0.0, 0.0, 9.874], [3.253, 0.805, 9.874], [0.93, 3.22, 9.874], [-1.394, 5.635, 9.874], [-3.718, 8.05, 9.874], [6.506, 1.61, 9.874], [4.183, 4.025, 9.874], [1.859, 6.44, 9.874], [-0.465, 8.855, 9.874], [9.76, 2.415, 9.874], [7.436, 4.83, 9.874], [5.112, 7.245, 9.874], [2.788, 9.66, 9.874], [1.394, 1.342, 8.44], [4.648, 2.147, 8.44], [2.324, 4.562, 8.44], [0.0, 6.976, 8.44], [-2.324, 9.391, 8.44], [7.901, 2.952, 8.44], [5.577, 5.366, 8.44], [3.253, 7.781, 8.44], [0.93, 10.196, 8.44], [-0.93, 3.756, 8.44], [-3.253, 6.171, 8.44], [6.506, 8.586, 8.44], [10.224, 0.537, 8.44], [-0.465, 1.878, 7.0], [2.788, 2.683, 7.0], [0.465, 5.098, 7.0], [-1.859, 7.513, 7.0], [-4.183, 9.928, 7.0], [6.042, 3.488, 7.0], [3.718, 5.903, 7.0], [1.394, 8.318, 7.0], [5.112, 0.268, 7.0], [9.295, 4.293, 7.0], [6.971, 6.708, 7.0], [4.648, 9.123, 7.0], [8.366, 1.073, 7.0]]}, "structure_after_dft": {"cell_A": [[12.083, 0.0, 0.0], [-6.042, 10.465, 0.0], [0.0, 0.0, 33.009]], "symbols": ["Se", "In", "Se", "In", "Se", "Se", "In", "Se", "In", "Se", "Se", "In", "Se", "In", "Se", "Se", "In", "Se", "In", "Se", "Se", "In", "Se", "In", "Se", "Se", "In", "Se", "In", "Se", "Se", "In", "Se", "In", "Se", "Se", "In", "Se", "In", "Se", "Se", "In", "Se", "In", "Se", "S", "S", "S", "S", "S", "S", "S", "S", "S", "S", "S", "S", "S", "Ti", "Ti", "Ti", "Ti", "Ti", "Ti", "Ti", "Ti", "Ti", "Ti", "Ti", "Ti", "Ti", "S", "S", "S", "S", "S", "S", "S", "S", "S", "S", "S", "S", "S", "S", "S", "S", "S", "S", "S", "S", "S", "S", "S", "S", "S", "S", "Ti", "Ti", "Ti", "Ti", "Ti", "Ti", "Ti", "Ti", "Ti", "Ti", "Ti", "Ti", "Ti", "S", "S", "S", "S", "S", "S", "S", "S", "S", "S", "S", "S", "S"], "positions_A": [[5.094, 4.038, 25.898], [5.085, 6.363, 24.657], [5.096, 6.372, 22.148], [7.112, 5.206, 20.462], [5.108, 4.029, 19.161], [3.076, 7.531, 25.9], [3.079, 9.855, 24.655], [3.072, 9.856, 22.147], [5.084, 8.703, 20.463], [3.083, 7.531, 19.144], [1.064, 11.015, 25.899], [1.068, 13.339, 24.658], [1.064, 13.344, 22.149], [3.065, 12.185, 20.462], [1.06, 11.002, 19.152], [9.12, 4.043, 25.898], [9.113, 6.369, 24.659], [9.118, 6.364, 22.148], [11.132, 5.206, 20.463], [9.122, 4.045, 19.142], [7.099, 7.528, 25.898], [7.099, 9.854, 24.659], [7.098, 9.857, 22.15], [9.109, 8.682, 20.471], [7.092, 7.53, 19.149], [5.088, 11.022, 25.899], [5.094, 13.348, 24.659], [5.083, 13.348, 22.149], [7.096, 12.193, 20.481], [5.082, 11.036, 19.156], [13.148, 4.048, 25.898], [13.144, 6.375, 24.656], [13.149, 6.366, 22.148], [15.179, 5.212, 20.47], [13.159, 4.057, 19.164], [11.127, 7.531, 25.898], [11.13, 9.858, 24.658], [11.131, 9.846, 22.15], [13.145, 8.678, 20.462], [11.121, 7.525, 19.148], [9.114, 11.018, 25.898], [9.118, 13.344, 24.66], [9.122, 13.346, 22.152], [11.136, 12.169, 20.477], [9.106, 11.014, 19.177], [0.022, 0.004, 15.858], [3.256, 0.815, 15.821], [0.94, 3.203, 15.845], [-1.386, 5.631, 15.9], [-3.704, 8.067, 15.879], [6.491, 1.619, 15.867], [4.17, 4.016, 15.849], [1.859, 6.429, 15.884], [-0.465, 8.87, 15.876], [9.766, 2.41, 15.892], [7.43, 4.832, 15.901], [5.116, 7.246, 15.891], [2.792, 9.664, 15.893], [1.399, 1.338, 14.396], [4.65, 2.153, 14.403], [2.317, 4.563, 14.422], [0.0, 6.983, 14.461], [-2.316, 9.396, 14.422], [7.906, 2.955, 14.465], [5.574, 5.367, 14.453], [3.253, 7.782, 14.46], [0.937, 10.205, 14.447], [-0.928, 3.755, 14.454], [-3.25, 6.173, 14.477], [6.512, 8.581, 14.446], [10.233, 0.533, 14.451], [-0.48, 1.881, 13.006], [2.789, 2.693, 12.978], [0.453, 5.106, 13.017], [-1.854, 7.5, 13.024], [-4.181, 9.912, 12.993], [6.059, 3.504, 13.011], [3.723, 5.916, 13.018], [1.399, 8.318, 13.03], [5.129, 0.265, 12.996], [9.293, 4.299, 13.035], [6.982, 6.704, 13.03], [4.646, 9.119, 13.026], [8.371, 1.08, 13.027], [0.0, 0.0, 10.073], [3.253, 0.805, 10.073], [0.93, 3.22, 10.073], [-1.394, 5.635, 10.073], [-3.718, 8.05, 10.073], [6.506, 1.61, 10.073], [4.183, 4.025, 10.073], [1.859, 6.44, 10.073], [-0.465, 8.855, 10.073], [9.76, 2.415, 10.073], [7.436, 4.83, 10.073], [5.112, 7.245, 10.073], [2.788, 9.66, 10.073], [1.394, 1.342, 8.645], [4.648, 2.147, 8.645], [2.324, 4.562, 8.645], [0.0, 6.976, 8.645], [-2.324, 9.391, 8.645], [7.901, 2.952, 8.645], [5.577, 5.366, 8.645], [3.253, 7.781, 8.645], [0.93, 10.196, 8.645], [-0.93, 3.756, 8.645], [-3.253, 6.171, 8.645], [6.506, 8.586, 8.645], [10.224, 0.537, 8.645], [-0.465, 1.878, 7.213], [2.788, 2.683, 7.213], [0.465, 5.098, 7.213], [-1.859, 7.513, 7.213], [-4.183, 9.928, 7.213], [6.042, 3.488, 7.213], [3.718, 5.903, 7.213], [1.394, 8.318, 7.213], [5.112, 0.268, 7.213], [9.295, 4.293, 7.213], [6.971, 6.708, 7.213], [4.648, 9.123, 7.213], [8.366, 1.073, 7.213]]}}], "notes_on_the_results": {"notes": ["the sheet is polar, so its ionisation energy and affinity are those of the side that faces the contact; on the free sheet's far side the vacuum level differs from that side's by −1.36 eV, in r²SCAN"]}, "run_times": ["starting structure from the learned potential PET-MAD, 2 runs (39 to 123 atoms): 20 to 43 s each on 16 vCPUs (AMD EPYC).", "r²SCAN+rVV10 relaxation in our DFT code (39 atoms): 170 s on 16 vCPUs (Intel Xeon).", "r²SCAN+rVV10 single point in our DFT code (39 atoms): 91 s on 16 vCPUs (Intel Xeon).", "r²SCAN+rVV10 single points on the whole and its two parts in our DFT code (39 atoms): 156 s on 16 vCPUs (Intel Xeon).", "r²SCAN+rVV10 relaxation in our DFT code (123 atoms): 485 s on 60 vCPUs (AMD EPYC).", "r²SCAN+rVV10 single point in our DFT code (123 atoms): 186 s on 60 vCPUs (AMD EPYC).", "r²SCAN+rVV10 single points on the whole and its two parts in our DFT code (123 atoms): 161 s on 60 vCPUs (AMD EPYC)."]}